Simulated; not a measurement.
{"property": "XPS core-level shifts at a defect", "host": "zinc-blende CdTe", "formula": "CdTe", "space_group": "F-43m", "defect": "a vacancy of Te next to an interstitial H", "symbol": "v_Te–H_i(-1)", "charge": -1, "series": ["Core-level shifts of the host's atoms around an interstitial guest next to a vacancy of Te in zinc-blende CdTe"], "method": "Every value is calculated by DFT, and not measured, in the plane-wave PAW program VASP 6.6.1. The cell has 216 sites, on a lattice from r²SCAN in our DFT code, with one mean-value k-point, a cutoff of 320 eV and the PAW files Cd, H and Te_GW. The start is the lowest state of this charge in an earlier search of many sites, shapes and spins, in r²SCAN and HSE06. Its relaxation is in the meta-GGA r²SCAN, as a closed shell. That state's bonds, charges and core levels are used to choose at most three atoms, within 5.5 Å of the defect. On that structure, r²SCAN, the screened hybrid HSE06 and the GGA PBEsol give each one's binding energy as the difference of two total energies (ΔSCF), without and with a whole core hole. Its electron leaves the cell, the valence electrons relax, and the atoms and the other core electrons are held. The hole has no spin, and there is no spin–orbit coupling. Such an energy holds a constant of the PAW file, so only its shift is given, from a reference in the same supercell. Our own code aligns each cell with the perfect one by its far atoms' core levels, and takes out the potential of a charged defect's images, as Kumagai and Oba's point charges (Phys. Rev. B 89, 195205) in the crystal's calculated static permittivity. Bader charges are from critic2, with the smooth valence density summed in the whole density's basins, so they can differ from all-electron ones. The warm-ups start from neutral atoms' density, which in a charged cell draws a harmless warning from VASP's mixer (BRMIX).", "definitions": "A positive shift is to a higher binding energy. It's that between two peaks of one sample, with one Fermi level, in the limit of few defects. A defect that moves the Fermi level also moves all the peaks together, which isn't counted. A charged defect's own potential is counted, with no screening by free carriers or by a nearby defect of the other sign. The initial-state part is from the Kohn–Sham core level in the ground state, and the screening part is the rest, which is negative where the electrons screen the hole better than at the reference. The final state is the one that an SCF with a closed shell reached, and there are no satellites, widths or intensities. Few atoms lie beside a dilute defect, so a shift doesn't show that its peak could be seen. A small v is a vacancy.", "lab_check": "This method missed its lab check, whose mark was a mean miss of 25%. On 36 shifts of a host's atom with one or two known bonds changed, r²SCAN's mean miss was 0.63 eV, or 56% of the measured shifts' mean size (59% in HSE06 and 52% in PBEsol). Of the 34 that were measured at 0.3 eV or more, it gave 33 the right sign and 1 almost no shift, but it gave the smaller shift of Si–H in silicon the wrong sign. All are lines of O, C, Si, Ge or As, so no metal's line was checked, and none was measured at a lone defect in a bulk crystal. They are of the same bond at a surface, at an interface or in a film, where its strain, screening and charge differ. Our shift was too large in 13 of the 14 where our defect was charged (mostly O–H), and too small in 15 of the 22 where it was neutral. On 6 shifts between two forms of a guest, mostly in heavily doped or implanted samples, r²SCAN's mean miss was 2.55 eV (89%), with every sign right. Most of that miss is from two shifts in SiO₂ between forms of opposite charge, which it made about 2.5 times too large.", "known_error": "In our tests in r²SCAN, a cell about twice as large moved 35 shifts at 16 charged defects by a mean 0.02 eV (1.5% of their mean size) and at most 0.08, and 12 shifts at 6 neutral ones by a mean 0.04 eV (6%) and at most 0.15, at a deep defect in silicon. A cutoff of 600 eV with harder PAW files for the light elements moved 20 shifts by a mean 0.01 eV (0.7%). Like atoms' core levels in the perfect cells differ by up to 0.04 eV, and mostly by under 0.01, so a shift of under 0.1 eV means little. Searching 61 defects again, with three times the random moves, found a lower state at 7 of their 183 stable charges (4%).", "notes": ["Any electrons in the empty site are counted in its neighbours' Bader charges, and can be shared out unevenly among like atoms, so only their sum is reliable.", "H has no core level."], "lines": [{"line": "Cd 3d", "atom": "Cd4", "which": "the Cd whose bonds the defect changes most, or one of several such, which is on or near a site of its own, 2.2 Å from the nearest part of the defect", "neighbours_in_r²SCAN": "1 Cd at 2.77 Å and 3 Te at 2.94 to 3.25 Å", "Bader_charge_in_r²SCAN_e": 0.37, "against": "the line of Cd in the perfect crystal", "shift_eV": {"r²SCAN": -0.62, "HSE06": -0.63, "PBEsol": -0.58}, "agreement_between_methods": "The three methods agree on the sign. They span 0.05 eV, or 8% of their mean size.", "parts_in_r²SCAN_eV": {"initial_state": -0.57, "screening": -0.05}, "alignment_and_images_included_in_r²SCAN_eV": -0.22, "reference_sites_in_r²SCAN": [{"neighbours": "4 Te at 2.84 Å", "Bader_charge_e": 0.6}]}, {"line": "Te 3d", "atom": "Te13", "which": "the Te whose bonds the defect changes most, or one of several such, which is on or near a site of its own, 4.3 Å from the nearest part of the defect", "neighbours_in_r²SCAN": "4 Cd at 2.82 to 3.25 Å", "Bader_charge_in_r²SCAN_e": -0.6, "against": "the line of Te in the perfect crystal", "shift_eV": {"r²SCAN": -0.35, "HSE06": -0.35, "PBEsol": -0.32}, "agreement_between_methods": "The three methods agree on the sign. They span 0.03 eV, or 9% of their mean size.", "parts_in_r²SCAN_eV": {"initial_state": -0.3, "screening": -0.05}, "alignment_and_images_included_in_r²SCAN_eV": -0.22, "reference_sites_in_r²SCAN": [{"neighbours": "4 Cd at 2.84 Å", "Bader_charge_e": -0.6}]}], "structure_in_r²SCAN": {"shape": "One H lies between the sites, with 2 Cd at 1.91 Å. A 4-fold site of Te is empty, 1.49 Å from the H. Of the host's other atoms, these have drawn together: Cd–Cd from 4.64 to 2.77 Å.", "largest_force_eV_per_Å": 0.03, "triplet_above_the_closed_shell_at_this_structure_and_k_point_eV": 1.38, "nearest_and_most_shifted_atoms": {"columns": "atom, x, y and z (Å from the defect's middle), Bader charge (e), and initial-state shift (eV; Cd 3d and Te 3d) from its own site in the perfect crystal, or for one of the defect's own atoms from its reference", "rows": ["H1 0.745 -0.004 0.003 -0.38 –", "Cd2 1.094 -1.329 1.329 +0.65 -0.15", "Cd3 1.080 1.327 -1.329 +0.65 -0.15", "Cd4 -2.430 -0.968 -0.986 +0.37 -0.57", "Cd5 -2.429 0.991 0.974 +0.37 -0.57", "Te6 2.587 -3.300 -0.055 -0.60 -0.24", "Te7 2.587 0.055 3.300 -0.60 -0.24", "Te8 2.582 3.300 0.050 -0.60 -0.24", "Te9 2.582 -0.050 -3.300 -0.60 -0.24", "Cd10 4.242 -1.674 -1.679 +0.59 -0.21", "Cd11 4.242 1.679 1.674 +0.59 -0.21", "Te12 -0.905 3.011 3.003 -0.60 -0.29", "Te13 -0.905 -3.002 -3.011 -0.60 -0.30", "Te14 -0.641 3.047 -3.047 -0.61 -0.16", "Te15 -0.641 -3.040 3.042 -0.61 -0.16", "Te16 -4.049 -3.233 -0.018 -0.61 -0.42", "Te17 -4.051 0.019 3.236 -0.61 -0.42", "Te18 -4.053 -0.011 -3.247 -0.61 -0.42", "Te19 -4.054 3.249 0.012 -0.61 -0.42", "Cd20 -5.690 1.688 -1.687 +0.58 -0.33", "Cd21 -5.691 -1.680 1.680 +0.58 -0.32"]}, "primitive_cell_Å": ["3.2787 -3.2787 0.0000", "-3.2787 0.0000 -3.2787", "3.2787 3.2787 0.0000"], "supercell_matrix": [[-3, -6, -3], [-3, 0, 3], [-3, 0, -3]], "nearest_image_Å": 19.7}, "run_times": ["r²SCAN relaxation in VASP, with core levels and a triplet's single point (216 atoms): 2,655 s on 16 vCPUs (AMD EPYC).", "r²SCAN relaxation of the perfect cell in VASP, with core levels (216 atoms): 1,719 s on 16 vCPUs (AMD EPYC).", "r²SCAN single point in VASP, and its Bader charges in critic2, 2 runs (216 atoms): 1,177 to 2,111 s each on 16 vCPUs (AMD EPYC, Intel Xeon).", "r²SCAN single points without a core hole and with each, in VASP, from a semilocal warm-up, 3 runs (216 atoms): 1,744 to 5,677 s each on 16 vCPUs (AMD EPYC, Intel Xeon).", "HSE06 single point without a core hole, in VASP, from a semilocal warm-up, 2 runs (216 atoms): 5,355 to 5,432 s each on 16 vCPUs (Intel Xeon).", "HSE06 single point with a core hole, in VASP, from a semilocal warm-up, 4 runs (216 atoms): 4,794 to 8,454 s each on 16 vCPUs (AMD EPYC, Intel Xeon).", "PBEsol single points without a core hole and with each, in VASP, from a semilocal warm-up, 3 runs (216 atoms): 1,318 to 4,168 s each on 16 vCPUs (AMD EPYC, Intel Xeon).", "PBEsol single point without a core hole, in VASP, from a semilocal warm-up (216 atoms): 646 s on 16 vCPUs (Intel Xeon)."]}